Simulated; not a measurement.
{"material": "amorphous Si₆₉P₁₆B₁₅ oxide", "nominal_atomic_percent": {"B": 4.99, "O": 66.72, "P": 5.32, "Si": 22.96}, "how_its_cells_were_made": "The learned potential PET-MAD-S 1.6 cooled 6 melts of about 98 atoms (starting temperature 4000 to 4500 K) at 110 to 120 K/ps, with its pressure corrected to DFT's, to 45% of their starting temperature, and then to 300 K in a few ps. VASP, in r²SCAN+rVV10 without spin, then relaxed each glass's atoms and volume at 0 K. Springs kept the hot anions from pairing. So fast a quench leaves more disorder than a real glass has, and the composition may really crystallise or unmix.", "cells": 6, "density": {"method": "The volume that VASP's r²SCAN+rVV10 gave after the learned potential's quench.", "known_error": "It was 4% from the measured density (root mean square) in 45 oxide glasses and dense films.", "caution": "Some of these results are doubtful; see the notes after them.", "g_per_cm3": 2.19, "notes_on_the_results": {"caution": ["In cells 1 and 5, 10 to 14% of the volume lies over 2.2 Å from any atom, where another cell of this glass has 3%. Such holes can put the density, the conductivity and the dielectric constants far under a dense film's."]}}, "thermal_conductivity": {"method": "Calculated by the harmonic theory of Allen and Feldman, in r²SCAN+rVV10 without spin, by our plane-wave PAW DFT code. That relaxed each cell's atoms again at its volume, to 0.003 eV/Å, and found its force constants by perturbation theory, at 500 eV and Γ. They were interpolated to 4×4×4 wavevectors, with the long-ranged forces of the Born charges. A mode's diffusivity sums its couplings to the others by the heat flux, and we gave that sum's delta function a Gaussian's standard deviation of 1.6 meV, which is four spacings of the lower half of the modes. The modes have Bose–Einstein statistics, and the structure is frozen at every temperature. Anharmonicity, the long free paths of sound waves, any electrons' heat and a film's interfaces are left out.", "known_error": "It usually reads low, and it failed its check on films. For about 55 bulk oxide glasses at room temperature, it gave a median 0.8 of the measured value, and 0.65 to 1.1 for eight in ten. About a quarter of those were measured as diffusivities, which we multiplied by our own heat capacities. For 19 oxide and nitride films the median was 0.8 too, but that range was 0.5 to 1.6, and it predicted the changes between one laboratory's films no better than assuming none. In–Zn and In–Ga–Zn oxides read 0.45 to 0.75, and no oxide of Hf or Zr could be checked. Other temperatures are nearly unchecked, and the cold values can be much lower still, as Si₃N₄'s was at 100 K.", "numerical_tests": "In tests on three to fourteen oxide cells each, other k-points, a higher cutoff or HSE06 moved the value at 300 K by under 2%. Twice the atoms moved Al₂O₃'s by 2%, and SiO₂'s by −1 ± 8%. VASP's force constants, with our own sum, agreed within 3% in two cells.", "cautions": ["Some of these results are doubtful; see the notes after them."], "at_300_k_w_per_m_k": 0.792, "its_standard_error_over_the_cells": 0.04, "by_cell_at_300_k_w_per_m_k": {"1": 0.745, "2": 0.819, "3": 0.75, "4": 0.864, "5": 0.654, "6": 0.918}, "thermal_diffusivity_at_300_k_mm2_per_s": 0.483, "by_temperature_w_per_m_k": {"100 K": 0.396, "150 K": 0.546, "200 K": 0.653, "250 K": 0.732, "300 K": 0.792, "400 K": 0.875, "500 K": 0.929, "600 K": 0.964}, "notes_on_the_results": {"cautions": ["In cell 2, some interpolated modes away from Γ are imaginary, and are left out."]}}, "minimum_thermal_conductivity": {"method": "Cahill and Pohl's formula, for comparison, with the speeds of sound from Voigt's averages of VASP's r²SCAN+rVV10 elastic constants. For those a learned potential proposed how the ions follow a strain.", "known_error": "For about 75 oxides and nitrides, the value at 300 K was a median 1.0 times the measured one, and 0.7 to 1.6 for eight in ten. Such cells' Young's moduli average about a fifth under the measured ones, so the speeds are probably a tenth low.", "longitudinal_and_transverse_speeds_km_per_s": [5.44, 3.23], "at_300_k_w_per_m_k": 0.98, "at_high_temperature_w_per_m_k": 1.1}, "thermodynamics": {"method": "Our harmonic sums over the same r²SCAN+rVV10 modes of our DFT code, at constant volume.", "known_error": "They weren't checked against measurements. They leave out anharmonicity, expansion, the glass transition and the configurational entropy.", "heat_capacity_j_per_g_k": {"100 K": 0.273, "150 K": 0.42, "200 K": 0.547, "250 K": 0.654, "300 K": 0.746, "400 K": 0.889, "500 K": 0.99, "600 K": 1.06}, "vibrational_entropy_at_300_k_j_per_k_and_mole_of_atoms": 14.2, "zero_point_energy_mev_per_atom": 109.0}, "vibrations": {"method": "Our sums over the same harmonic r²SCAN+rVV10 modes and Allen–Feldman diffusivities of our DFT code, with the cells pooled. A participation ratio is 1 where all atoms share a mode's energy equally.", "known_error": "They weren't checked against measurements. In four cells of various glasses, VASP's wavenumbers agreed within about 5 cm⁻¹ (root mean square). So small a cell describes the lowest band poorly, and overstates a localised mode's participation ratio.", "columns": ["per cent of the modes", "their mean diffusivity in mm²/s", "per cent of the conductivity at 300 K", "their mean participation ratio at Γ", "per cent of the infrared intensity at Γ, by the Born charges of every cell"], "by_wavenumber_per_cm": {"0 to 100": [7.1, 0.792, 19.8, 0.44, 0.1], "100 to 200": [11.0, 0.688, 26.1, 0.48, 0.2], "200 to 300": [10.4, 0.571, 18.9, 0.46, 0.5], "300 to 400": [12.1, 0.445, 15.3, 0.46, 2.9], "400 to 500": [11.5, 0.303, 8.7, 0.44, 9.5], "500 to 600": [6.1, 0.25, 3.1, 0.37, 3.4], "600 to 700": [5.8, 0.307, 3.0, 0.3, 3.4], "700 to 800": [5.9, 0.303, 2.4, 0.31, 3.2], "800 to 900": [5.8, 0.132, 0.8, 0.19, 4.7], "900 to 1000": [3.7, 0.057, 0.2, 0.1, 8.6], "1000 to 1100": [6.6, 0.159, 0.6, 0.16, 31.0], "1100 to 1200": [7.0, 0.252, 0.8, 0.22, 15.8], "1200 to 1300": [2.9, 0.167, 0.2, 0.11, 4.5], "1300 to 1400": [2.9, 0.13, 0.1, 0.06, 7.7], "1400 to 1500": [1.1, 0.102, 0.0, 0.04, 4.0], "1500 to 1600": [0.1, 0.12, 0.0, 0.04, 0.5]}}, "dielectric_response": {"method": "Perturbation theory in r²SCAN+rVV10 by our DFT code, on a shifted 2×2×2 mesh, with the ions' part from the harmonic modes at Γ. One soft mode can dominate that part in a cell, so these are medians over every cell.", "known_error": "These weren't themselves checked against measurements. In 356 oxide cells both constants were a median 2% above those of a method in VASP, whose static constant erred by about 25% against measured oxides. That one was 1.6 to 1.8 times too high for five of nine films with much La or Zr, and only 0.4 to 0.6 of the four highest measured constants, those of Nb₂O₅, SrTa₂O₆, LaLuO₃ and a bismuth borate.", "electronic_dielectric_constant": 2.13, "static_dielectric_constant": 3.95, "mean_born_charges_e": {"B": 2.24, "O": -1.56, "P": 3.4, "Si": 3.25}}, "run_times": ["r²SCAN+rVV10 relaxation, perturbation theory with a field and Allen–Feldman sums in our DFT code, 6 runs (96 to 99 atoms): 379 to 818 s each on 16 vCPUs (AMD EPYC)."]}